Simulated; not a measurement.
{"reaction": "Si(OMe)4 → SiH(OMe)3 + HCHO", "what": "β-Hydride elimination from OMe in tetramethoxysilane, in the gas", "ligands": {"OMe": "methoxo"}, "about": "Each species is calculated as one uncharged molecule in vacuum, in its lowest form found, whatever its form in a real solid, liquid or vapour. Molecules are chosen to fill series, and some have never been made.", "series": ["β-Hydride elimination from OMe in M(OMe)4, in the gas", "β-Hydride elimination from X in Si(OMe)3X, in the gas", "β-Hydride elimination from X in SiX4, in the gas", "β-Hydride elimination from OMe in Si(OMe)3Z, in the gas", "β-Hydride elimination from OMe in Si(OMe)Z3, in the gas"], "method": {"program": "The DFT code, in Gaussian basis sets, with all electrons and scalar relativity (X2C).", "structures": "Shapes, conformers and spins were searched with the learned potential OrbMol-v2. The lowest few of each spin were then relaxed in PBE0-D3(BJ), which also gave the harmonic vibrations. That used x2c-TZVPPall on C and H, and the energies' basis on other atoms.", "energies": "Single points on those structures, each with a search for lower electronic states, in x2c-TZVPPall (quadruple zeta from K on) with added diffuse functions, and with no counterpoise correction. Open shells are unrestricted, and so is a singlet where that lowers it. Each species has the spin that is lowest in ωB97M-V, which is the main method. ωB97M(2) is a double hybrid.", "CCSD(T)": "On restricted Hartree–Fock orbitals, in x2c-TZVPPall, plus MP2's change on going to x2c-QZVPPall with added diffuse functions. Hf to Hg instead have cc-pwCVTZ-PP and cc-pwCVQZ-PP, with core potentials. The valence is correlated, with any shells just under it, and the rest is frozen. It isn't extrapolated to a complete basis.", "thermal_terms": "An ideal gas at 1 bar, of rigid rotors with PBE0-D3(BJ)'s unscaled harmonic vibrations. The entropy of modes under about 100 cm⁻¹ is damped by Grimme's formula. Only one conformer counts, so entropies and free energies of floppy molecules are rough. All the methods share these terms, and the spin–orbit shift.", "charges_and_bond_orders": "Intrinsic charges and spin populations come from the DFT code's own form of intrinsic atomic orbitals, and bond orders are Wiberg–Mayer indices in similar orbitals.", "spin_orbit_coupling": "Only degenerate radicals' first-order lowering is counted, from their PBE0 orbitals, or for a free atom from the DFT code's built-in PBE atom."}, "check_against_measurements": "This kind of step is unchecked, as the check had no such case. On 16 measured enthalpies of reductive elimination (of H2, CH4, SiH4 or a halogen, mostly from groups 13 and 14), ωB97M-V is off by a mean of 11 kJ/mol (3.7%), and passes the marks that were set beforehand.", "check_of_the_search": "Of 139 random reactions that were searched again, with 2.5 times the effort and other random starts, 0 of 263 species and 2 of 32 saddles came out over 4 kJ/mol lower. The largest fall in a barrier was 41 kJ/mol (13%). The reaction enthalpies moved by a mean of 0.1 kJ/mol (0.04%). That leaves out 1 whose repeat hadn't ended.", "products_less_reactants": {"enthalpy_at_298_K_kJ_per_mol": {"ωB97M-V": 207.7, "PBE0-D3(BJ)": 211.4, "r²SCAN-D4": 212.8, "ωB97M(2)": 203.6, "CCSD(T)": 205.7}, "agreement": "The 5 values agree on its sign. They span 9 kJ/mol, or 4% of ωB97M-V's.", "its_parts_kJ_per_mol": {"ωB97M-V electronic energy": 226.6, "spin–orbit shift": 0.0, "PBE0-D3(BJ) zero-point energy": -21.0, "heating to 298 K": 2.2}, "PBE0-D3(BJ)_entropy_at_298_K_J_per_mol_K": 173, "ωB97M-V_Gibbs_energy_at_1_bar_kJ_per_mol": {"298 K": 156, "500 K": 120, "700 K": 84}, "D3(BJ)_dispersion's_part_of_PBE0's_value_kJ_per_mol": 8.4}, "barrier": {"path": "One step, in the reactant's spin, in which a hydrogen moves from the ligand's β carbon to the centre, through a four-membered ring. No other mechanism was searched, and one may be faster.", "search": "It's the lowest found in 40 tries with the learned potential OrbMol-v2, refined in PBE0-D3(BJ). Only the potential's own saddle, which lies close by, was followed downhill to both sides.", "check_against_measurements": "This reaction counts as unchecked, as the check had too few cases like it. A check on 9 measured activation energies (of β-hydride elimination from alkyls of B, Al and Ga, and of the decay of SiH4, Si2H6 and GeH4) missed its marks, as only 5 gave a saddle in PBE0. With ωB97M-V added for such saddles, 9 of the same cases give one, and ωB97M-V is off by a mean of 10 kJ/mol (6.3%), and most on Si2H6, whose saddle lies under its products. Its changes between like molecules are 83% off, and too few are clear for a verdict.", "from_the_separate_reactants_to_the_saddle_without_tunnelling": {"enthalpy_at_298_K_kJ_per_mol": {"ωB97M-V": 320.6, "PBE0-D3(BJ)": 310.5, "r²SCAN-D4": 305.2, "ωB97M(2)": 323.9, "CCSD(T)": 327.9}, "agreement": "The 5 values agree on its sign. They span 23 kJ/mol, or 7% of ωB97M-V's.", "its_parts_kJ_per_mol": {"ωB97M-V electronic energy": 334.9, "spin–orbit shift": 0.0, "PBE0-D3(BJ) zero-point energy": -11.5, "heating to 298 K": -2.7}, "PBE0-D3(BJ)_entropy_at_298_K_J_per_mol_K": -16, "ωB97M-V_Gibbs_energy_at_1_bar_kJ_per_mol": {"298 K": 325, "500 K": 327, "700 K": 328}, "D3(BJ)_dispersion's_part_of_PBE0's_value_kJ_per_mol": -3.1}, "saddle_in_PBE0-D3(BJ)": {"imaginary_wavenumber_cm⁻¹": 424, "breaking": [{"bond": "C–H", "length_Å": 1.445, "order": 0.39}, {"bond": "Si–O", "length_Å": 2.239, "order": 0.18}], "forming": [{"bond": "Si–H", "length_Å": 1.58, "order": 0.4}], "moving_hydrogen's_intrinsic_charge_e": -0.07, "centre's_intrinsic_charge_e": 1.71, "atoms_Å": "Si 0.000 0.000 0.000; C 2.219 -0.568 0.441; O 1.794 -1.215 -0.564; H 2.304 -1.059 1.426; H 2.951 0.248 0.309; H 1.224 0.356 0.934; C -2.213 1.403 0.558; O -0.858 1.116 0.832; H -2.545 2.169 1.258; H -2.837 0.514 0.687; H -2.337 1.780 -0.461; C 0.489 -0.003 -2.707; O 0.057 0.587 -1.501; H 0.189 -1.050 -2.777; H 0.032 0.557 -3.524; H 1.574 0.044 -2.791; C -0.694 -2.660 -0.290; O -0.749 -1.391 0.324; H 0.337 -2.956 -0.481; H -1.250 -2.651 -1.231; H -1.166 -3.374 0.385"}}, "rates": {"method": "Transition-state theory for this one path, with no tunnelling or recrossing. It's capped where the step or its reverse would outrun the collisions of hard spheres 5 Å across. It's the forward rate alone, in the high-pressure limit, so a small molecule at a reactor's pressure can be far slower, and a surface far faster. The rates aren't checked against measurements, and an error of 10 kJ/mol changes one 8-fold at 300 °C. The methods share their entropies, whose error can be tenfold too, and isn't in the spread.", "200 °C": {"log10_of_the_rate_per_s": {"ωB97M-V": -23.1, "PBE0-D3(BJ)": -22.0, "r²SCAN-D4": -21.4, "ωB97M(2)": -23.4, "CCSD(T)": -23.9}, "spread_across_methods_in_powers_of_ten": 2.5, "in_ωB97M-V": {"set_by": "the saddle", "ΔH_kJ_per_mol": 320, "log10_of_the_prefactor_of_exp(−ΔH/RT)_per_s": 12.2}}, "300 °C": {"log10_of_the_rate_per_s": {"ωB97M-V": -16.8, "PBE0-D3(BJ)": -15.8, "r²SCAN-D4": -15.3, "ωB97M(2)": -17.1, "CCSD(T)": -17.4}, "spread_across_methods_in_powers_of_ten": 2.1, "in_ωB97M-V": {"set_by": "the saddle", "ΔH_kJ_per_mol": 320, "log10_of_the_prefactor_of_exp(−ΔH/RT)_per_s": 12.4}}, "400 °C": {"log10_of_the_rate_per_s": {"ωB97M-V": -12.3, "PBE0-D3(BJ)": -11.5, "r²SCAN-D4": -11.1, "ωB97M(2)": -12.5, "CCSD(T)": -12.9}, "spread_across_methods_in_powers_of_ten": 1.8, "in_ωB97M-V": {"set_by": "the saddle", "ΔH_kJ_per_mol": 319, "log10_of_the_prefactor_of_exp(−ΔH/RT)_per_s": 12.5}}}, "species": [{"species": "Si(OMe)4", "name": "tetramethoxysilane", "formula": "C4H12O4Si", "spin": "singlet", "starts_relaxed": {"by the learned potential": 32, "by DFT, until clearly higher": 1}, "in_PBE0-D3(BJ)": {"bonds_to_the_centre": [{"ligand": "OMe", "count": 4, "distances_Å": {"Si–O": 1.625}, "bond_order": 0.77, "relaxed_force_constant_N_per_m": 496, "ligand's_intrinsic_charge_e": -0.46}], "angles_degrees": {"O–Si–O": [107, 114]}, "centre's_charge_e": {"intrinsic": 1.83, "Bader": 3.27}, "dipole_moment_D": 0.0, "highest_filled_level_eV": -8.13, "orbital_gap_eV": 7.99, "zero_point_energy_kJ_per_mol": 451.4, "entropy_at_298_K_J_per_mol_K": 476, "strongest_harmonic_infrared_bands_[cm⁻¹,km/mol]": [[868, 283], [1152, 898], [1219, 412], [3028, 244], [3096, 116]], "atoms_Å": "Si 0.000 0.000 0.000; C 2.254 0.524 1.354; O 1.436 0.727 0.223; H 2.521 -0.530 1.464; H 3.165 1.108 1.223; H 1.755 0.857 2.269; C -1.751 1.790 0.959; O -1.168 0.507 1.010; H -2.524 1.841 1.726; H -2.206 1.977 -0.017; H -1.010 2.571 1.156; C 0.329 0.212 -2.653; O -0.486 0.353 -1.510; H 0.615 -0.832 -2.810; H -0.240 0.552 -3.518; H 1.237 0.815 -2.566; C -0.832 -2.526 0.340; O 0.218 -1.586 0.277; H -0.401 -3.501 0.571; H -1.360 -2.596 -0.615; H -1.551 -2.262 1.120"}}, {"species": "SiH(OMe)3", "name": "trimethoxysilane", "formula": "C3H10O3Si", "spin": "singlet", "starts_relaxed": {"by the learned potential": 32, "by DFT, until clearly higher": 3}, "in_PBE0-D3(BJ)": {"bonds_to_the_centre": [{"ligand": "H", "count": 1, "distances_Å": {"Si–H": 1.477}, "bond_order": 0.85, "relaxed_force_constant_N_per_m": 290, "ligand's_intrinsic_charge_e": -0.2}, {"ligand": "OMe", "count": 2, "distances_Å": {"Si–O": 1.624}, "bond_order": 0.8, "relaxed_force_constant_N_per_m": 497, "ligand's_intrinsic_charge_e": -0.45}, {"ligand": "OMe", "count": 1, "distances_Å": {"Si–O": 1.636}, "bond_order": 0.75, "relaxed_force_constant_N_per_m": 469, "ligand's_intrinsic_charge_e": -0.47}], "angles_degrees": {"H–Si–O": [106, 110, 114], "O–Si–O": [106, 108, 113]}, "centre's_charge_e": {"intrinsic": 1.57, "Bader": 3.15}, "dipole_moment_D": 1.27, "highest_filled_level_eV": -8.22, "orbital_gap_eV": 8.08, "zero_point_energy_kJ_per_mol": 360.3, "entropy_at_298_K_J_per_mol_K": 430, "strongest_harmonic_infrared_bands_[cm⁻¹,km/mol]": [[875, 225], [897, 215], [1148, 541], [1218, 302], [3023, 134]], "atoms_Å": "Si 0.000 0.000 0.000; H 0.276 -0.875 -1.157; C 1.457 1.952 1.131; O 1.268 1.010 0.096; H 0.607 2.637 1.208; H 2.352 2.531 0.902; H 1.593 1.454 2.094; C -1.751 1.474 -1.395; O -1.428 0.768 -0.219; H -1.520 0.891 -2.294; H -1.207 2.421 -1.449; H -2.820 1.685 -1.387; C -1.235 -1.589 1.790; O -0.129 -0.802 1.408; H -1.082 -1.913 2.819; H -1.325 -2.478 1.158; H -2.165 -1.020 1.731"}}, {"species": "HCHO", "name": "formaldehyde", "formula": "CH2O", "smiles": "C=O", "spin": "singlet"}], "run_times": ["search over shapes, conformers and spins, with the learned potential OrbMol-v2, 3 runs (4 to 21 atoms): 12 to 108 s each on 4 vCPUs (AMD EPYC, Intel Xeon).", "PBE0-D3(BJ) relaxations and vibrations, in the DFT code, 2 runs (17 to 21 atoms): 52 to 80 s each on 8 vCPUs (AMD EPYC).", "single points in four functionals, with PBE0's charges and bond orders, in the DFT code, 3 runs (17 to 21 atoms): 43 to 76 s each on 8 vCPUs (AMD EPYC).", "PBE0-D3(BJ) relaxations and vibrations, in the DFT code (4 atoms): 8 s on 4 vCPUs (AMD EPYC).", "single points in four functionals, with PBE0's charges and bond orders, in the DFT code (4 atoms): 11 s on 4 vCPUs (AMD EPYC).", "CCSD(T) in a triple-zeta basis, and MP2 in a quadruple-zeta one, in the DFT code, 2 runs (21 atoms): 307 to 380 s each on 32 vCPUs (AMD EPYC).", "CCSD(T) in a triple-zeta basis, and MP2 in a quadruple-zeta one, in the DFT code (17 atoms): 108 s on 16 vCPUs (AMD EPYC).", "CCSD(T) in a triple-zeta basis, and MP2 in a quadruple-zeta one, in the DFT code (4 atoms): 4 s on 4 vCPUs (AMD EPYC).", "search for the saddle point, with the learned potential OrbMol-v2 (21 atoms): 629 s on 4 vCPUs (AMD EPYC).", "PBE0-D3(BJ) saddle search and vibrations, in the DFT code (21 atoms): 114 s on 8 vCPUs (AMD EPYC)."]}